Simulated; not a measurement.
{"step": "BHOC(CF3)(CHC(CF3)(O))* → BOC(CF3)(CHC(CF3)(O))* + H*", "face": "Rh(100)", "about": "Part of a network of reactions for the thermal atomic layer deposition of Rh on itself. The slab was cut from the crystal at rev-vdW-DF2's lattice (a = 3.811 Å), and is 7.6 Å thick, with its lowest 60% of atoms held. In rev-vdW-DF2 its surface energy is 14% above that of the lowest face that was tried, (111). In rev-vdW-DF2's tests of this slab with Cl, CO and an adatom, a finer k-mesh than the energies' moved an energy of adsorption by up to 0.01 eV (0.6%), a wider cell (where the site was the same) by 0.007 eV (0.4%), and more held layers by 0.02 eV (1.1%), where the percentages are of those energies' mean size.", "method": "Plane-wave PAW DFT in our DFT code. rev-vdW-DF2 made the structures and vibrations, from starts that learned potentials proposed, and r²SCAN+rVV10, optB88-vdW and RPBE are single points on those structures. optB88-vdW is close kin to rev-vdW-DF2, so their agreement shows little, and RPBE has no dispersion, so it binds large fragments too weakly. A star marks what is adsorbed. Each fragment is alone in its cell on a clean face, where a film that grows is crowded and rough. Energies are electronic, with no zero-point energy unless they say so. The slab is Rh125, with its lowest 75 atoms held, in a cell of 1.82 nm² by 25 Å, with a dipole correction. Its k-mesh is 2×2 shifted for structures and 3×3 shifted for energies, which are extrapolated from a Gaussian smearing of 0.2 eV. Each energy had a search for lower electronic states. rev-vdW-DF2's also tested for a magnet, and the other methods have spin only where it found one. Wavenumbers are with the slab held still, so by the reduced mass the stretch of a bond to one of its atoms is too low, by up to about half where that atom is much the lighter. Reactants and products are each at their lowest found, and apart, from runs that aren't among those timed here. Atoms count as bonded within 1.22 times the sum of their covalent radii plus 0.1 Å, and hollows of different stacking aren't told apart.", "search": "The learned potential PET-MAD began 18 scans and 40 guesses with the bonds half made, and refined the lowest, which it also tried at 24 other places. Another learned potential climbed from 32 copies of the lowest tops. DFT tried 4 of the lowest paths, and a lower one may exist. Moves between sites and conformers are taken to be faster than the step. One calculator jumped between all these structures, which is the likely cause of any warning on its trajectory's energy.", "known_errors": ["Against 15 barriers of small molecules on Ru, Rh, Ir and NiAl, derived from measurements (three are those of functionals that match molecular beams, one of them RPBE), the mean absolute error was 0.41 eV (46% of the mean size) in rev-vdW-DF2, 0.50 (55%) in r²SCAN+rVV10, 0.35 (39%) in optB88-vdW and 0.16 (18%) in RPBE. On average rev-vdW-DF2 put the 7 from the gas 0.56 eV (77%) too low, the 5 splittings on the surface 0.29 eV (31%) too low and the 3 recombinations 0.28 eV (22%) too high. In rev-vdW-DF2, 29 differences between them of over 0.2 eV (0.87 on average) were 58% off, and 86% had the right sign. So rev-vdW-DF2 missed our pass mark (0.2 eV and 25%, with differences under 50% off and 85% right in sign). RPBE met it. Trends between faces are barely tested. No measured case had a halogen, a precursor or a large ligand, or was on Mo or a silicide.", "A random 162 steps were searched again on PET-MAD alone, about three times as hard and from another seed. In rev-vdW-DF2 its top was over 0.1 eV lower (about 14% of a typical barrier) in 24, and that much higher in 11. Only 10 of the lower ones were converged saddles that lead to the products, and those were at most 0.5 eV lower.", "As a test of the program alone, VASP made r²SCAN+rVV10 single points on the same structures for 1099 steps of smaller fragments without spin. Its barriers differed from our DFT code's by a mean 0.004 eV (0.6% of their mean size), and by at most 0.03."], "outcome": "The top is a saddle that was converged on DFT's forces, with a negative curvature along its mode. DFT relaxations from its two sides gave the structures before and after it. Those could stop at 0.05 eV/Å, so either may be a shelf and no true minimum.", "top_above_the_reactants_eV": {"rev-vdW-DF2": 0.25, "r²SCAN+rVV10": 0.29, "optB88-vdW": 0.28, "RPBE": 0.3, "range": "0.05 eV, 18% of their mean size (0.04 eV without RPBE)"}, "reaction_energy_eV": {"rev-vdW-DF2": -0.78, "r²SCAN+rVV10": -0.84, "optB88-vdW": -0.78, "RPBE": -0.8, "range": "0.06 eV, 7% of their mean size (0.06 eV without RPBE)", "signs": "agree"}, "rates": {"about": "By transition-state theory, at kT/h over the highest in free energy of the top and the two sides, with no tunnelling, diffusion or count of equivalent paths. Where two fragments meet, a constant is per site, and is to be multiplied by both coverages. The adsorbate's atoms vibrate harmonically on a rigid slab, with imaginary modes and those under 50 cm⁻¹ raised to that, which understates the entropy of what is loosely bound.", "°C": [200, 300, 400], "forward": {"rev-vdW-DF2_zero_point_change_to_the_top_eV": -0.06, "rev-vdW-DF2_prefactor_over_the_top_at_300_°C_per_s": "9.6e+12", "log10_rate_constant_per_s": {"rev-vdW-DF2": [10.9, 11.3, 11.6], "r²SCAN+rVV10": [10.5, 11.0, 11.3], "optB88-vdW": [10.6, 11.1, 11.4], "RPBE": [10.4, 10.9, 11.2], "range": [0.5, 0.4, 0.4], "range_without_RPBE": [0.4, 0.3, 0.3]}}, "backward": {"rev-vdW-DF2_zero_point_change_to_the_top_eV": -0.08, "rev-vdW-DF2_prefactor_over_the_top_at_300_°C_per_s": "5.3e+12", "log10_rate_constant_per_s": {"rev-vdW-DF2": [2.5, 4.3, 5.6], "r²SCAN+rVV10": [1.5, 3.5, 4.9], "optB88-vdW": [2.2, 4.1, 5.4], "RPBE": [1.8, 3.7, 5.1], "range": [1.0, 0.8, 0.7], "range_without_RPBE": [1.0, 0.8, 0.7]}}}, "in_rev-vdW-DF2": {"apart": {"BHOC(CF3)(CHC(CF3)(O))*": "B to 4 Rh; H to 2 Rh; C to 1 Rh (×3); O to 2 Rh", "BOC(CF3)(CHC(CF3)(O))*": "B to 4 Rh; C to 1 Rh (×2); C to 2 Rh; O to 2 Rh", "H*": "H to 2 Rh"}, "along_the_path": {"before": {"eV_against_the_top_on_the_structures_mesh": -0.04, "parting_B1–H2_Å": 1.43, "bonded": "B to 4 Rh; H to 2 Rh; C to 1 Rh (×3); O to 2 Rh"}, "top": {"eV_against_the_top_on_the_structures_mesh": 0.0, "parting_B1–H2_Å": 1.77, "bonded": "B to 4 Rh; H to 2 Rh; C to 1 Rh (×3); O to 2 Rh"}, "after": {"eV_against_the_top_on_the_structures_mesh": -0.2, "parting_B1–H2_Å": 2.92, "bonded": "B to 4 Rh; H to 2 Rh; C to 1 Rh (×3); O to 2 Rh"}}, "at_the_top": {"bonds_to_the_slab_Å": {"B1–Rh(s)": [2.12, 2.12, 2.22, 2.28], "H2–Rh(s)": [1.78, 1.83], "C4–Rh(s)": [2.12], "C5–Rh(s)": [2.11], "C7–Rh(s)": [2.09], "O8–Rh(s)": [2.16, 2.29]}, "own_bonds_Å": {"B1–O3": 1.44, "O3–C4": 1.47, "C4–C5": 1.51, "C5–C7": 1.51, "C7–O8": 1.41, "C7–C9": 1.54, "C9–F10": 1.35, "C9–F11": 1.35, "C9–F12": 1.36, "C4–C13": 1.54, "C13–F14": 1.36, "C13–F15": 1.36, "C13–F16": 1.35}, "bader_charge_e": -0.83, "bader_charges_e": {"B1": 0.89, "O3": -1.16, "C4": 0.35, "C5": -0.1, "C7": 0.45, "O8": -0.92, "C9": 1.75, "F10": -0.64, "F11": -0.64, "F12": -0.61, "C13": 1.75, "F14": -0.64, "F15": -0.61, "F16": -0.64}, "work_function_eV": {"clean": 5.37, "with_it": 5.72}, "d_band_centre_of_the_bonded_atoms_when_clean_eV": -1.69, "largest_move_of_a_slab_atom_Å": 0.14, "wavenumbers_cm-1": "449i 47 50 57 65 68 81 113 147 189 230 235 255 296 315 347 349 400 437 444 461 484 492 515 532 551 585 648 661 703 705 715 765 846 894 920 945 1005 1058 1076 1079 1103 1110 1168 1176 1285 1294 2950", "structure_Å": "B1 0.00 0.00 1.07; H2 -0.01 1.75 1.30; O3 0.22 -0.93 2.16; C4 -0.91 -1.85 2.00; C5 -0.78 -3.36 1.91; H6 -1.60 -3.84 2.47; C7 0.42 -4.27 1.82; O8 0.09 -5.63 1.64; C9 1.41 -4.18 3.00; F10 1.92 -2.93 3.12; F11 2.45 -5.04 2.88; F12 0.78 -4.48 4.16; C13 -1.92 -1.46 3.10; F14 -3.11 -2.10 2.94; F15 -1.44 -1.81 4.32; F16 -2.16 -0.13 3.13; Rh(s) -1.45 -1.18 0.08; Rh(s) -1.38 1.54 0.11; Rh(s) 1.41 -1.19 0.03; Rh(s) 1.31 1.53 0.13; Rh(s) -1.41 -3.77 -0.06; Rh(s) 1.31 -3.81 -0.01; Rh(s) -1.38 -6.47 0.10; Rh(s) 1.32 -6.49 0.10"}}, "notes": ["Whatever has over nine atoms other than H is in a wider cell than the rest. Each energy is taken against its own cell's clean slab."], "run_times": ["a search for a fragment's poses with the learned potential PET-MAD (141 atoms): 1,572 s on 16 vCPUs (AMD EPYC).", "a search for a step's saddles with the learned potential PET-MAD (141 atoms): 946 s on 16 vCPUs (Intel Xeon).", "rev-vdW-DF2 search for a saddle and its ends in our DFT code, with the learned potential PET-MAD choosing the steps, 2 runs (141 atoms): 1,129 to 3,246 s each on 16 vCPUs (AMD EPYC, Intel Xeon).", "rev-vdW-DF2 relaxation of a slab in our DFT code (125 atoms): 209 s on 16 vCPUs (Intel Xeon).", "a run of our DFT code that needed more memory, 2 runs (125 to 141 atoms): 402 to 912 s each on 16 vCPUs (AMD EPYC, Intel Xeon).", "rev-vdW-DF2 single point on a slab in our DFT code, with a search for lower electronic states, 2 runs (125 to 141 atoms): 578 to 1,073 s each on 32 vCPUs (Intel Xeon).", "r²SCAN+rVV10 single point on a slab in our DFT code, with a search for lower electronic states, 2 runs (125 to 141 atoms): 472 to 561 s each on 16 vCPUs (AMD EPYC, Intel Xeon).", "optB88-vdW single point on a slab in our DFT code, with a search for lower electronic states, 2 runs (125 to 141 atoms): 151 to 225 s each on 16 vCPUs (AMD EPYC).", "RPBE single point on a slab in our DFT code, with a search for lower electronic states, 2 runs (125 to 141 atoms): 215 to 285 s each on 16 vCPUs (Intel Xeon).", "rev-vdW-DF2 single point on a slab in our DFT code, with a search for lower electronic states (125 atoms): 210 s on 16 vCPUs (Intel Xeon).", "searches for saddles and their ends with a learned potential, and not DFT (141 atoms): 32 s on one shared H100.", "rev-vdW-DF2 force constants of an adsorbate by finite differences in our DFT code, 3 runs (141 atoms): 1,528 to 2,416 s each on 16 vCPUs (AMD EPYC, Intel Xeon)."]}